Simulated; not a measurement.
{"formula": "ZnCr2S4", "space_group": "Fd-3m", "property": "the optical frequencies, with the atoms that move in each", "method": {"name": "lattice dynamics at Γ, starting from the crystal as relaxed in BLYP", "program": "our DFT code", "run_in": "BLYP", "as_run": ["Our DFT code calculated the vibrations at Γ by perturbation theory in BLYP, for the relaxed crystal, in its magnetic order and averaged over that order's domains."], "in_general": "The harmonic frequencies at the zone centre of the primitive cell are calculated in the ground state's own method and magnetic order, for a metal or an insulator. They leave out the longitudinal shift, anharmonicity and the rest of the zone, so they can't show that a crystal is stable. Against 15 or more crystals' measurements, r²SCAN's and HSE06's highest frequency was typically 2 or 3% off, more if soft. Our DFT code gives the force constants, or VASP the forces on displaced atoms, from which our own scripts take them. The scripts impose the crystal's symmetry and the acoustic sum rule, and find the modes."}, "notes": ["Our DFT code calculated the vibrations at Γ by perturbation theory in BLYP, for the relaxed crystal, in its magnetic order and averaged over that order's domains."], "structure": {"origin_choice": 2, "cell": {"a": 10.204}, "sites": [["Zn", "8a", 0.125, 0.125, 0.125], ["Cr", "16d", 0.5, 0.5, 0.5], ["S", "32e", 0.2605, 0.2605, 0.2605]], "relaxed_in": "BLYP", "starting_structure": "a measured one from the Crystallography Open Database"}, "values": {"lowest_optical_vibration_at_Γ_in_cm⁻¹": 115, "highest_vibration_at_Γ_without_the_longitudinal_shift_in_cm⁻¹": 353}, "notes_on_the_results": {"notes": ["Optical vibrations at Γ in cm⁻¹, each with the element that has the largest share of its kinetic energy: 115 (×3, 53% Zn), 122 (×3, 89% Zn), 135 (×3, 61% Cr), 187 (×2, 88% Cr), 221 (×3, 50% Cr), 222 (×3, 100% S), 236 (×2, 100% S), 264 (85% Cr), 265 (×3, 93% S), 269 (×3, 61% S), 279 (×2, 88% S), 294 (×3, 50% S), 313 (×3, 96% S), 335 (×3, 61% S), 343 (85% S), 353 (100% S). In a polar crystal these are the transverse frequencies.", "Each element's frequency in cm⁻¹, if one of its atoms moved in every primitive cell, all in step, with the other atoms held, as a root mean square over sites and directions: Zn 145, Cr 226 and S 263. The root mean square of all the frequencies at Γ, with the three acoustic ones as zero, is 239 cm⁻¹."]}, "run_times": {"this_calculation": ["Our DFT code, BLYP DFPT Γ-point phonons with their ground state (28 atoms, 75 k-points, spin-polarised): 79 min on 16 vCPUs (Intel Xeon)."]}}